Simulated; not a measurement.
{"formula": "Ca2RhIr3Si4", "space_group": "P-4m2", "property": "band gap", "method": {"name": "HSE06, without phonons or spin–orbit coupling", "program": "dft", "known_error": "In our tests HSE06 closed several narrow gaps, of up to 0.3 eV, and an optical one of 0.75 eV. A zero can also be false where the real crystal has a lower symmetry."}, "structure": {"cell": {"a": 4.113, "c": 9.871}, "sites": [["Ca", "2g", 0, 0.5, 0.2512], ["Rh", "1a", 0, 0, 0], ["Ir", "1b", 0.5, 0.5, 0], ["Ir", "2g", 0, 0.5, 0.6288], ["Si", "1c", 0.5, 0.5, 0.5], ["Si", "1d", 0, 0, 0.5], ["Si", "2g", 0, 0.5, 0.8745]], "relaxed_in": "r²SCAN", "starting_structure": "a calculated one from the Alexandria database"}, "values": {"band_gap_eV": 0.0, "band_gap_with_spin_orbit_eV": null}, "ground_state": {"method": "r²SCAN", "program": "dft", "energy_above_hull_meV_per_atom": 51, "band_gap_eV": 0.0, "band_gap_with_spin_orbit_eV": 0.0, "magnetic_order": "none"}, "notes_on_the_results": {"notes": ["HSE06 with spin–orbit coupling wasn't run, since so plain a metal would have no gap with it either."]}, "run_times": {"this_property": ["HSE06 single point with band energies (10 atoms, 147 k-points, bands at 11 k-points): 44 s on 16 vCPUs (AMD EPYC)."]}}